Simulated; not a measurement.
{"formula": "Ti6MnAs2", "space_group": "P-62m", "property": "Bader charges", "method": {"name": "r²SCAN, with Bader's analysis of the density", "program": "our DFT code", "known_error": "In our tests on over 100 crystals, our DFT code's and VASP's mean charges of an element differed by 0.01 e in the median, and by about 0.3 e at most, in perchlorates, where our DFT code's match a calculation with all the electrons."}, "notes": ["Sites are numbered by element in the order of the structure's list, and are given only where an element's atoms differ by 0.05 e or more.", "A Bader charge is not an oxidation state: in a salt it's usually smaller, and in an alloy it also counts how the atoms share the space.", "Our own script averages the atoms' charges, and gives any maximum of the density on a bond between two like atoms of a non-metal or metalloid to those atoms.", "Electrons between the atoms, as in an electride, count as an atom's unless the density has a maximum there.", "The remaining notes are on the crystal's structure and ground state.", "r²SCAN can give a metal moments that are too large, or that the real one lacks, and can choose the wrong order."], "structure": {"cell": {"a": 6.907, "c": 3.445}, "sites": [["Ti", "3f", 0.412, 0, 0], ["Ti", "3g", 0.7515, 0, 0.5], ["Mn", "1a", 0, 0, 0], ["As", "2d", "1/3", "2/3", 0.5]], "relaxed_in": "r²SCAN", "starting_structure": "a calculated one from the Open Quantum Materials Database"}, "values": {"mean_charges_e": {"Ti": 1.01, "Mn": -2.24, "As": -1.92}, "charges_of_unlike_sites_e": {"Ti1": 1.08, "Ti2": 0.95}, "mean_basin_volumes_Å3": {"Ti": 12.1, "Mn": 22.0, "As": 23.8}}, "ground_state": {"method": "r²SCAN", "program": "our DFT code", "energy_above_hull_meV_per_atom": 38, "magnetic_order": "ferromagnetic"}, "run_times": {"this_property": ["Our DFT code, r²SCAN single point with Bader charges (9 atoms, 896 k-points, spin-polarised): 2.5 min on 4 vCPUs (AMD EPYC)."]}}